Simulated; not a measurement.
{"formula": "C10H18N8S2", "space_group": "C2/c", "property": "spin–orbit splittings at the band edges", "method": {"name": "r²SCAN with spin–orbit coupling", "program": "dft", "known_error": "In our tests on 11 semiconductors with no atom heavier than tellurium, r²SCAN's split-off energies were typically 5% under the measured ones (in Carrier and Wei, arXiv:cond-mat/0403409), while its gaps are usually too narrow, and its spin splittings have had only one test against measurement (Sakano et al., arXiv:1205.3005)."}, "notes": ["The bands, and so the gap, were made self-consistent with spin–orbit coupling, with no atom moved.", "The crystal has an inversion, which with time reversal keeps every level twofold, so no band's spins are split.", "The remaining notes are on the crystal's structure and ground state.", "In a crystal of molecules, the gap in r²SCAN+rVV10 was typically 35 to 45% narrower than by G₀W₀ in our tests."], "structure": {"cell": {"a": 17.876, "b": 9.517, "c": 9.305, "beta": 116.19}, "sites": [["C", "8f", -0.0013, 0.1235, 0.167], ["C", "8f", 0.0439, 0.2446, 0.5962], ["C", "8f", 0.0455, 0.2509, 0.4346], ["C", "8f", 0.1944, 0.3491, 0.7994], ["C", "8f", 0.2482, 0.4658, 0.5148], ["H", "8f", 0.0203, 0.2453, 0.9185], ["H", "8f", 0.0151, 0.348, 0.3747], ["H", "8f", 0.0329, 0.028, 0.3966], ["H", "8f", 0.0623, 0.1196, 0.1782], ["H", "8f", 0.0754, 0.1517, 0.665], ["H", "8f", 0.11, 0.2546, 0.4511], ["H", "8f", 0.1943, 0.0399, 0.3749], ["H", "8f", 0.1959, 0.486, 0.5423], ["H", "8f", 0.2387, 0.3688, 0.4467], ["N", "8f", 0.1715, 0.1442, 0.048], ["N", "8f", 0.1882, 0.2464, 0.1486], ["N", "8f", 0.2291, 0.2454, 0.7538], ["N", "8f", 0.2448, 0.0825, 0.078], ["S", "8f", 0.0909, 0.3965, 0.7228]], "relaxed_in": "r²SCAN+rVV10", "starting_structure": "a measured one from the Crystallography Open Database"}, "values": {"r²SCAN_gap_without_the_coupling_eV": 4.0, "r²SCAN_gap_with_the_coupling_eV": 4.0, "valence_top_at": "Γ", "conduction_bottom_at": "Γ", "valence_spin_splitting_meV": 0, "valence_spin_splitting_coefficient_α_eV_Å": 0, "conduction_spin_splitting_meV": 0, "conduction_spin_splitting_coefficient_α_eV_Å": 0}, "ground_state": {"method": "r²SCAN+rVV10", "program": "dft", "energy_above_hull_meV_per_atom": 247, "magnetic_order": "none"}, "notes_on_the_results": {"notes": ["Without the coupling, neither edge is a threefold level that lies clear of the other bands, so no split-off energy is given.", "The remaining notes are on the crystal's structure and ground state.", "Its volume ends 8% smaller than in the measured structure from which it began. The calculation leaves out thermal and zero-point expansion."]}, "run_times": {"this_property": ["r²SCAN single point, 2 runs (76 atoms): 7 s (16 k-points) and 14 s (60 k-points) on 16 vCPUs (AMD EPYC).", "r²SCAN single point with band energies, 2 runs (76 atoms, 16 k-points): 10 s (bands at 13 k-points) and 15 s (bands at 49 k-points) on 16 vCPUs (AMD EPYC).", "r²SCAN+SOC single point with band energies (76 atoms, 16 k-points, with a search for the band edges over many further k-points): 38 s on 16 vCPUs (AMD EPYC).", "Together these used 22 vCPU-minutes."]}}